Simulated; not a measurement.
{"formula": "YSc3Cu2", "space_group": "Pmc2_1", "property": "relaxed structure and formation energy", "method": {"name": "r²SCAN", "program": "dft", "known_error": "On alloys and other crystals with few anions or none in our tests, it missed measured formation enthalpies by 0.05 eV per atom and volumes by 1.5% on average. Its competing phases and elements may have used any of our builds. Put on one zero, their energies agreed within 0.13 meV per atom in nine of ten, but about one magnetic run in fifty ended in another state."}, "notes": ["A learned potential took the relaxation's first steps, and DFT finished it. No distortion of lower symmetry was looked for, except any that an order of spins or orbitals brings, so the crystal may be unstable against one.", "The hull is built from a list of measured and predicted phases of these elements, in the same method. Most of those were relaxed by a learned potential and then loosely by DFT, which in a few left the potential's cell as it was.", "In our tests the cohesive energies of 22 transition metals missed by 0.4 eV per atom on average, and a compound carries its elements' errors in proportion.", "The states at the Fermi level are averaged over about 0.1 eV.", "A label such as Sc1 counts that element's sites, in the structure's order.", "The formation energy is relative to hcp Y (ferromagnetic in r²SCAN, unlike the real metal; the moments lower that metal by about 40 meV per Y atom), hcp Sc (ferromagnetic in r²SCAN, unlike the real metal; the moments lower that metal by about 40 meV per Sc atom) and fcc Cu.", "Our list of phases has no other structure of this formula, so none was compared.", "r²SCAN can give a metal moments that are too large, or that the real one lacks, and can choose the wrong order."], "caution": "Some of these results are doubtful; see the notes after them.", "values": {"formation_energy_eV_per_atom": -0.132, "energy_above_hull_meV_per_atom": 62, "cohesive_energy_eV_per_atom": 4.13, "band_gap_eV": 0.0, "states_at_fermi_level_per_eV_per_atom": 0.87, "unenhanced_sommerfeld_coefficient_mJ_per_K2_per_mol_of_atoms": 2.06, "density_g_per_cm3": 4.53, "volume_Å3_per_atom": 21.42, "magnetic_order": "ferromagnetic", "kind_of_order_is_decided_in_this_method": false, "net_moment_μB_per_formula_unit": 1.66, "dimensions_of_bonding": 3, "is_polar": true, "nearest_neighbours_Å": {"Sc–Cu": 2.6, "Y–Cu": 2.9}, "neighbours": {"Y": "4 Cu (2 at 2.90 and 2 at 2.95 Å), 8 Sc at 3.42 to 3.68 Å and 2 Y at 3.48 Å", "Sc1": "4 Cu (2 at 2.64, 1 at 2.68 and 1 at 3.34 Å), 8 Sc at 3.22 to 3.48 Å and 2 Y at 3.50 and 3.68 Å", "Sc2": "4 Cu (2 at 2.60, 1 at 2.92 and 1 at 3.32 Å, the nearest two 84° apart), 6 Sc (2 at 3.22, 2 at 3.46 and 2 at 3.48 Å) and 4 Y (2 at 3.42 and 2 at 3.51 Å)", "Sc3": "4 Cu (2 at 2.84 and 2 at 2.91 Å), 8 Sc at 3.34 to 3.48 Å and 2 Y at 3.53 Å", "Cu1": "8 Sc (7 at 2.60 to 2.91 and 1 at 3.34 Å)", "Cu2": "4 Sc (2 at 2.64, 1 at 2.92 and 1 at 3.32 Å) and 4 Y (2 at 2.90 and 2 at 2.95 Å)"}, "shortest_distances_of_other_pairs_Å": {"Cu–Cu": 3.48}, "lowest_mixture_of_other_formulas": [{"formula": "Sc2Cu", "space_group": "Pnma", "share_of_atoms": 0.75, "formation_energy_eV_per_atom": -0.205, "structure_is_by_analogy": true}, {"formula": "YCu", "space_group": "Pnma", "share_of_atoms": 0.167, "formation_energy_eV_per_atom": -0.242, "structure_is_from": "the Materials Project"}, {"formula": "Y", "share_of_atoms": 0.083}], "energy_above_that_mixture_meV_per_atom": 62}, "structure": {"cell": {"a": 3.48, "b": 9.02, "c": 8.187}, "sites": [["Y", "2a", 0, 0.0845, 0], ["Sc", "2a", 0, 0.3011, 0.3541], ["Sc", "2b", 0.5, 0.2156, 0.6713], ["Sc", "2b", 0.5, 0.4246, 0.026], ["Cu", "2a", 0, 0.42, 0.7407], ["Cu", "2b", 0.5, 0.089, 0.2903]], "relaxed_in": "r²SCAN", "before_relaxation": {"source": "a calculated one from the Alexandria database", "space_group": "Pmc2_1", "cell": {"a": 3.475, "b": 9.039, "c": 8.265}, "sites": [["Y", "2a", 0, 0.0833, 0], ["Sc", "2a", 0, 0.2955, 0.3544], ["Sc", "2b", 0.5, 0.2178, 0.6753], ["Sc", "2b", 0.5, 0.429, 0.0286], ["Cu", "2a", 0, 0.4245, 0.7468], ["Cu", "2b", 0.5, 0.0833, 0.2852]]}}, "notes_on_the_results": {"notes": ["The magnetic order is undecided, since the lowest states are too close to rank with confidence."]}, "run_times": {"relaxation_and_ground_state": ["The learned potential PET-MAD, first guess at the structure, which DFT may not use (12 atoms): 19 s on 4 vCPUs (AMD EPYC).", "r²SCAN single point, 10 runs (12 atoms): from 21 s (126 k-points, light settings) to 1.7 min (126 k-points, spin-polarised, light settings) on 4 vCPUs (Intel Xeon), summing to 9.7 min.", "r²SCAN single point, 31 runs (spin-polarised): from 15 s (12 atoms, 126 k-points, light settings) to 6.6 min (24 atoms, 72 k-points, light settings) on 16 vCPUs, summing to 63 min.", "r²SCAN relaxation, 2 runs (spin-polarised): 45 s (12 atoms, 144 k-points, 5 steps) and 69 s (24 atoms, 72 k-points, 7 steps) on 16 vCPUs (AMD EPYC).", "r²SCAN single point with band energies (12 atoms, 352 k-points, bands at 176 k-points, spin-polarised): 93 s on 16 vCPUs (Intel Xeon).", "Together these used 18 vCPU-hours."]}}